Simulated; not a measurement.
{"fragment": "I", "formula": "I", "face": "Al₃Ta(110)", "about": "Part of a network of reactions for the thermal atomic layer deposition of Al3Ta on itself. The slab was cut from the crystal at rev-vdW-DF2's lattice (a = 3.846, c = 8.550 Å), and is 8.1 Å thick, with its lowest 57% of atoms held and Al outermost. In rev-vdW-DF2 it had the lowest surface energy of 23 endings of 9 low-index faces that aren't polar, each in its smallest cell, at chemical potentials midway between those of the film's equilibria with its two neighbouring solids. In rev-vdW-DF2's tests of this slab with Cl, CO and an adatom, a finer k-mesh than the energies' moved an energy of adsorption by up to 0.01 eV (0.7%), a wider cell (where the site was the same) by 0.01 eV (0.6%), and more held layers by 0.04 eV (2.3%), where the percentages are of those energies' mean size.", "method": "Plane-wave PAW DFT. rev-vdW-DF2 made the structures and vibrations, from starts that learned potentials proposed, and r²SCAN+rVV10, optB88-vdW and RPBE are single points on those structures. optB88-vdW is close kin to rev-vdW-DF2, so their agreement shows little, and RPBE has no dispersion, so it binds large fragments too weakly. A star marks what is adsorbed. Each fragment is alone in its cell on a clean face, where a film that grows is crowded and rough. Energies are electronic, with no zero-point energy unless they say so. The slab is Al66Ta18, with its lowest 48 atoms held, in a cell of 1.40 nm² by 25 Å, with a dipole correction. Its k-mesh is 2×2 shifted for structures and 3×3 for energies, which are extrapolated from a Gaussian smearing of 0.2 eV. Each energy had a search for lower electronic states. rev-vdW-DF2's also tested for a magnet, and the other methods have spin only where it found one. Free molecules and solids were relaxed in rev-vdW-DF2 too, in cells and meshes of their own, and each method has one cutoff for them and the slab. Atoms count as bonded within 1.22 times the sum of their covalent radii plus 0.1 Å, and hollows of different stacking aren't told apart. Wavenumbers are with the slab held still, so by the reduced mass the stretch of a bond to one of its atoms is too low, by up to about half where that atom is much the lighter.", "search": "The learned potential PET-MAD relaxed 32 starts, which were made by docking it at random sites. Another learned potential relaxed 48 more starts. DFT relaxed 1 of the proposed structures.", "known_errors": ["Against 9 binding energies of H, O and small molecules on Ru, Rh and Ir, derived from measurements, the mean absolute error was 0.33 eV (29% of the mean size) in rev-vdW-DF2, 0.49 (43%) in r²SCAN+rVV10, 0.33 (29%) in optB88-vdW and 0.29 (25%) in RPBE. In rev-vdW-DF2, all of them were too strong. RPBE's error is mostly that of NH₃ and two alkanes, which it binds too weakly or not at all. In rev-vdW-DF2, 7 differences between them of over 0.2 eV (0.61 on average) were 25% off, and 100% had the right sign. So rev-vdW-DF2 missed our pass mark (0.2 eV and 25%, with differences under 50% off and 85% right in sign). Trends between faces are barely tested. No measured case had a halogen, a precursor or a large ligand, or was on Mo or a compound.", "A random 75 early fragments were searched again, about three times as hard and from another seed. In rev-vdW-DF2 that found a state over 0.1 eV lower (3% of a mean formation energy) in 6 of them, by at most 0.8 eV. The larger ones among them had had about 50 to 65 starts on PET-MAD, where later ones have 112."], "adsorption_energy_eV": {"reaction": "I(g) → I*", "unpaired_electrons_in_the_gas": 1, "rev-vdW-DF2": -2.9, "r²SCAN+rVV10": -2.91, "optB88-vdW": -2.91, "RPBE": -2.5, "range": "0.41 eV, 15% of their mean size (0.01 eV without RPBE)", "signs": "agree"}, "formation_energy_eV": {"reaction": "HI(g) → I* + 0.5 H2(g)", "rev-vdW-DF2": -1.77, "r²SCAN+rVV10": -1.82, "optB88-vdW": -1.83, "RPBE": -1.46, "range": "0.37 eV, 22% of their mean size (0.06 eV without RPBE)", "signs": "agree"}, "desorption": {"about": "Whole, by detailed balance with an ideal gas, assuming that every collision sticks with no barrier, on 15 sites a nm². It may react sooner. The adsorbate's atoms vibrate harmonically on a rigid slab, with imaginary modes and those under 50 cm⁻¹ raised to that, which understates the entropy of what is loosely bound.", "°C": [200, 300, 400], "rev-vdW-DF2_zero_point_change_on_adsorbing_eV": 0.01, "free_energy_of_adsorption_at_10_Pa_eV": {"rev-vdW-DF2": [-1.92, -1.72, -1.51], "r²SCAN+rVV10": [-1.93, -1.73, -1.53], "optB88-vdW": [-1.93, -1.73, -1.53], "RPBE": [-1.52, -1.32, -1.12]}, "log10_rate_constant_per_s": {"rev-vdW-DF2": [-16.6, -11.3, -7.6], "r²SCAN+rVV10": [-16.7, -11.4, -7.7], "optB88-vdW": [-16.7, -11.4, -7.7], "RPBE": [-12.3, -7.8, -4.6], "range": [4.4, 3.6, 3.1], "range_without_RPBE": [0.1, 0.1, 0.1]}}, "in_rev-vdW-DF2": {"bonded": "I to 2 Al", "bonds_to_the_slab_Å": {"I1–Al(s)": [2.81, 2.81]}, "bader_charge_e": -0.72, "work_function_eV": {"clean": 4.01, "with_it": 4.31}, "largest_move_of_a_slab_atom_Å": 0.1, "wavenumbers_cm-1": "32 40 103", "structure_Å": "I1 0.00 0.00 2.53; Al(s) 1.37 0.27 0.09; Al(s) -1.38 0.27 0.09"}, "run_times": ["a search for a fragment's poses with the learned potential PET-MAD (85 atoms): 65 s on 16 vCPUs (AMD EPYC).", "relaxations with a learned potential, and not DFT (85 atoms): 3 s on one shared H100.", "rev-vdW-DF2 relaxation of a slab, 2 runs (84 to 85 atoms): 35 to 37 s each on 16 vCPUs (AMD EPYC).", "rev-vdW-DF2 single point on a slab, with a search for lower electronic states, 3 runs (84 to 85 atoms): 18 to 250 s each on 16 vCPUs (AMD EPYC).", "r²SCAN+rVV10 single point on a slab, with a search for lower electronic states, 2 runs (84 to 85 atoms): 107 to 126 s each on 16 vCPUs (AMD EPYC).", "optB88-vdW single point on a slab, with a search for lower electronic states, 2 runs (84 to 85 atoms): 29 to 125 s each on 16 vCPUs (AMD EPYC, Intel Xeon).", "RPBE single point on a slab, with a search for lower electronic states, 2 runs (84 to 85 atoms): 28 to 55 s each on 16 vCPUs (AMD EPYC).", "rev-vdW-DF2 force constants of an adsorbate by finite differences in the DFT code (85 atoms): 104 s on 16 vCPUs (AMD EPYC)."]}